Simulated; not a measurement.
{"formula": "La2Bi4O9", "space_group": "P-3c1", "property": "band gap under pressure", "method": {"name": "r²SCAN, from cells of slightly less and more volume with the shape and atoms relaxed, at 0 K", "program": "dft", "known_error": "In our tests of r²SCAN on nine mostly stiff crystals without moments, the gap's dE/d ln V was on average 1.0 eV from the measured one and its dE/dP 7 meV per GPa, though a soft crystal's error per GPa can be many times that."}, "notes": ["The slopes leave out spin–orbit coupling, which can change them.", "The remaining notes are on the crystal's structure and ground state.", "With spin–orbit coupling a gap in r²SCAN is usually too narrow, so it needn't be nearer the real one than the gap without."], "caution": "Some of these results are doubtful; see the notes after them.", "structure": {"cell": {"a": 6.259, "c": 14.813}, "sites": [["La", "4c", 0, 0, 0.1339], ["Bi", "4d", "1/3", "2/3", 0.0263], ["Bi", "4d", "1/3", "2/3", 0.3062], ["O", "6f", 0.2822, 0, 0.25], ["O", "12g", 0.0901, 0.3944, 0.9251]], "relaxed_in": "r²SCAN", "starting_structure": "a calculated one from the Alexandria database"}, "values": {"gap_slope_with_pressure_meV_per_GPa": 1.4, "gap_slope_with_log_volume_eV": -0.09, "least_direct_gap_slope_with_log_volume_eV": null, "hydrostatic_bulk_modulus_GPa": 64.6}, "ground_state": {"method": "r²SCAN", "program": "dft", "energy_above_hull_meV_per_atom": 111, "band_gap_eV": 2.47, "band_gap_with_spin_orbit_eV": 2.13, "magnetic_order": "none"}, "notes_on_the_results": {"notes": ["With 2% less and more volume (steps of 0.02 in ln V), and the shape and atoms relaxed, the pressure changes by +1.35 and −1.23 GPa, which is a bulk modulus of 64.6 GPa. Each 1% of volume changes a by 0.12% and c by 0.77%.", "The r²SCAN gap changes by 0 meV when squeezed and by −4 meV when stretched, so dE/d ln V is −0.09 eV and dE/dP is 1.4 meV per GPa. The two sides differ, so that slope is rough.", "The least direct gap changes by −62 meV when squeezed and by +75 meV when stretched. Those make no single slope. The squeezed side alone gives a dE/d ln V of 3.11 eV and the stretched side 3.77, and neither counts as a result.", "Its elastic constants didn't settle whether the structure is mechanically stable, and these results are for it with its symmetry kept.", "A slope of under 1 eV in the volume is within the method's error, so even its sign is unsure.", "The remaining notes are on the crystal's structure and ground state.", "Another structure of this formula, one from the Materials Project in space group C2, lies 53 meV per atom below the crystal.", "The ground state's band edges weren't searched for again with spin–orbit coupling, so its gap with that may be too wide.", "Without spin–orbit coupling, a wide gap in r²SCAN of an oxide of Bi is typically within about 10% of the measured edge of absorption."]}, "run_times": {"this_property": ["r²SCAN relaxation in a fixed cell, 5 runs (30 atoms, 72 k-points): from 16 s (3 steps) to 33 s (6 steps) on 16 vCPUs, summing to 1.9 min.", "r²SCAN single point with band energies, 3 runs (30 atoms, 36 k-points, bands at 21 k-points): 11 to 16 s each on 16 vCPUs, summing to 41 s.", "Together these used 42 vCPU-minutes."]}}